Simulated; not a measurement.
{"formula": "LaNi5", "space_group": "P6/mmm", "property": "relaxed structure and ground state", "method": {"name": "rev-vdW-DF2", "program": "VASP 6.6.1", "in_general": "The crystal is relaxed with density functional theory in VASP, a plane-wave PAW code, using rev-vdW-DF2, a nonlocal van der Waals functional, with spin. DFT starts from a learned potential's guess (PET-MAD or PET-OMat) where that lies near the starting structure, and from the starting structure too where the guess goes far. A few collinear magnetic orders are tried wherever a moment survives, and the relaxation keeps the starting symmetry unless such an order lowers it. All this is at 0 K, for perfectly ordered crystals, without zero-point energy, spin–orbit coupling or a Hubbard U. VASP gives the energies, forces and stresses, and our own optimiser moves the atoms and the cell, with the stress corrected for the finite cutoff.", "caveats": ["This functional's exchange is a GGA's, which makes a magnetic insulator's gap far too narrow, or closes it. In our test rev-vdW-DF2 gave NiCl₂ 1.0 eV, where HSE06 gave 4.2."]}, "notes": ["This functional's exchange is a GGA's, which makes a magnetic insulator's gap far too narrow, or closes it. In our test rev-vdW-DF2 gave NiCl₂ 1.0 eV, where HSE06 gave 4.2."], "structure": {"cell": {"a": 4.966, "c": 3.956}, "sites": [["La", "1a", 0, 0, 0], ["Ni", "2c", "1/3", "2/3", 0], ["Ni", "3g", 0.5, 0, 0.5]], "relaxed_in": "rev-vdW-DF2", "starting_structure": "a measured one from the Crystallography Open Database", "before_relaxation": {"space_group": "P6/mmm", "cell": {"a": 5.013, "c": 3.987}, "sites": [["La", "1a", 0, 0, 0], ["Ni", "2c", "1/3", "2/3", 0], ["Ni", "3g", 0.5, 0, 0.5]]}}, "values": {"volume_Å3_per_atom": 14.08, "density_g_per_cm3": 8.5, "formation_energy_eV_per_atom": -0.3, "band_gap_eV": 0.0, "magnetic_order": "ferromagnetic", "net_spin_moment_μB_per_formula_unit": 1.35, "largest_atomic_spin_moment_μB": 0.35}, "measured": ["Measured at an unlisted temperature: a = 5.013 Å and c = 3.987 Å (Kisi et al., Journal of Alloys and Compounds, 1992; COD 1000025). The relaxed volume is 2.6% smaller."], "notes_on_the_results": {"notes": ["Relaxed LaNi₅: space group P6/mmm, 6 atoms in the primitive cell, 14.08 Å³ per atom, 8.50 g/cm³", "Neighbours: La has 18 Ni (6 at 2.87 and 12 at 3.17 Å) and 2 La at 3.96 Å. Ni1 has 9 Ni (6 at 2.44 and 3 at 2.87 Å) and 3 La at 2.87 Å. Ni2 has 8 Ni (4 at 2.44 and 4 at 2.48 Å) and 4 La at 3.17 Å [icosahedron].", "Formation energy: −0.300 eV per atom, from double hcp La (space group P6_3/mmc) and ferromagnetic fcc Ni (space group Fm-3m).", "Magnetism: ferromagnetic, with a net moment of 1.35 μB per formula unit (μ₀M = 0.186 T). The moments within atomic spheres, whose radii are about 0.4 of each atom's shortest bond and so grow with it, are La −0.04, Ni1 0.26, Ni2 0.35 μB. DFT often gives a metal weak moments that the real one lacks, so these may not be real.", "This is the lowest state found from eight collinear starts. On the structure relaxed from parallel spins, rougher runs with fewer k-points give the states these energies in meV per Ni: parallel, 0; no moments, +5.1. With each relaxed and with the full k-points, the best other state lies 5.2 meV per Ni higher.", "Band gap (rev-vdW-DF2): none, so it is a metal. The density of states at the Fermi level, averaged over about 0.1 eV, is 0.88 per eV per atom. Its spin polarisation is 34%, in favour of the minority spin."]}, "run_times": {"this_calculation": ["VASP, rev-vdW-DF2 single point, 11 runs: from 1.7 min (6 atoms, 392 k-points, light settings) to 19 min (12 atoms, 196 k-points, spin-polarised, light settings) on 16 vCPUs, summing to 63 min.", "The learned potential PET-OMat, finite-difference Hessian to precondition DFT's relaxation, 3 runs (6 atoms): 9 to 13 s each on 4 vCPUs (AMD EPYC), summing to 34 s.", "VASP, rev-vdW-DF2 relaxation, 3 runs (6 atoms, 3 steps): from 3.9 min (288 k-points) to 6.5 min (288 k-points, spin-polarised) on 16 vCPUs, summing to 15 min.", "VASP, rev-vdW-DF2 single point with band energies (6 atoms, 640 k-points, bands at 136 k-points, spin-polarised): 6.3 min on 16 vCPUs (Intel Xeon).", "Together these used 23 vCPU-hours."]}}